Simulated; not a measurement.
{"formula": "C5H2Cl2N4", "space_group": "P2_12_12_1", "property": "Bader charges", "method": {"name": "r²SCAN+rVV10, with Bader's analysis of the density", "program": "our DFT code", "known_error": "In our tests on over 100 crystals, our DFT code's and VASP's mean charges of an element differed by 0.01 e in the median, and by about 0.3 e at most, in perchlorates, where our DFT code's match a calculation with all the electrons."}, "notes": ["Sites are numbered by element in the order of the structure's list, and are given only where an element's atoms differ by 0.05 e or more.", "A Bader charge is not an oxidation state: in a salt it's usually smaller, and in an alloy it also counts how the atoms share the space.", "Our own script averages the atoms' charges, and gives any maximum of the density on a bond between two like atoms of a non-metal or metalloid to those atoms.", "The remaining notes are on the crystal's structure and ground state.", "In a crystal of molecules, the gap in r²SCAN+rVV10 was typically 35 to 45% narrower than by G₀W₀ in our tests."], "values": {"mean_charges_e": {"C": 0.97, "H": 0.36, "N": -1.29, "Cl": -0.19}, "charges_of_unlike_sites_e": {"C1": 1.35, "C2": 0.78, "C3": 1.11, "C4": 1.09, "C5": 0.51, "H1": 0.56, "H2": 0.17, "N1": -1.28, "N2": -1.25, "N3": -1.36, "N4": -1.28}, "mean_basin_volumes_Å3": {"C": 7.4, "H": 4.0, "N": 15.5, "Cl": 29.9}}, "structure": {"cell": {"a": 5.491, "b": 9.544, "c": 13.006}, "sites": [["C", "4a", 0.0275, 0.0062, 0.0853], ["C", "4a", 0.017, 0.2722, 0.3921], ["C", "4a", 0.0428, 0.1832, 0.7628], ["C", "4a", 0.2137, 0.559, 0.8194], ["C", "4a", 0.2228, 0.2991, 0.3342], ["H", "4a", 0.0895, 0.886, 0.7734], ["H", "4a", 0.1932, 0.2176, 0.81], ["N", "4a", 0.0127, 0.551, 0.758], ["N", "4a", 0.1072, 0.8767, 0.0667], ["N", "4a", 0.109, 0.7769, 0.7809], ["N", "4a", 0.1607, 0.5477, 0.3596], ["Cl", "4a", 0.0872, 0.6041, 0.0911], ["Cl", "4a", 0.2002, 0.1398, 0.0311]], "relaxed_in": "r²SCAN+rVV10", "starting_structure": "a measured one from the Crystallography Open Database"}, "ground_state": {"method": "r²SCAN+rVV10", "program": "our DFT code", "energy_above_hull_meV_per_atom": 179, "magnetic_order": "none"}, "notes_on_the_results": {"notes": ["The basins leave out 2% of the cell, where the density is under 0.001 electrons per bohr³."]}, "run_times": {"this_property": ["Our DFT code, r²SCAN+rVV10 single point with Bader charges (52 atoms, 60 k-points): 73 s on 16 vCPUs (Intel Xeon)."]}}